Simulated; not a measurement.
{"formula": "Sr5Bi2Te2S6", "space_group": "P-3m1", "property": "Seebeck coefficient against doping and temperature", "of": {"carriers": "holes"}, "method": {"name": "Boltzmann equation at a constant relaxation time, on HSE06's bands with spin–orbit coupling, as our own script fitted them to its levels and r²SCAN's", "program": "The DFT code and BoltzTraP2 26.3.1", "known_error": "In our tests on 16 doped crystals with gaps under 1 eV in r²SCAN, it missed 66 measured coefficients by 20 μV/K in the median, and nine in ten by under 70. Our checks add no k-points between the lines that a note describes, so a value can occasionally be off by several times what they show, above all where many bands cross near an edge, as in a supercell."}, "notes": ["Each mass is that of one parabolic band with as many holes and the same conductivity or Seebeck coefficient. Those are of the holes alone, and count the undoped crystal's own among them.", "While one sign of carrier conducts, the coefficient depends on how the relaxation time changes with energy, and not on its length. The second set of values has scattering in proportion to the density of states, which in doped crystals missed measurements by more, nearly always falling short, and sometimes had the wrong sign.", "The highest power factor is sought among the dopings of 10¹⁷ to 10²¹ per cm³ that give the coefficient the carriers' own sign, and leave the Fermi level within 0.5 eV of the gap.", "Doping only moves the Fermi level in the static crystal's bands, which is crude at 10²¹ per cm³. Phonon drag and polarons are left out, and whether the crystal can be so doped or so heated isn't calculated.", "The remaining notes are on the crystal's structure and ground state.", "The ground state's two gaps alone don't show whether spin–orbit coupling has inverted the bands.", "Without spin–orbit coupling, the gap in r²SCAN+rVV10 of a compound of Pb, Bi or Po can be far wider than the real one, as it is in PbTe and Bi₂Te₃.", "With spin–orbit coupling a gap in r²SCAN+rVV10 is usually too narrow, unless the bands are inverted, so it needn't be nearer the real one than the gap without."], "caution": "Some of these results are doubtful; see the notes after them.", "values": {"net_doping_per_cm3": [1e+18, 1e+19, 1e+20, 1e+21], "seebeck_coefficient_microvolt_per_K": {"300 K": [380, 185, 45, null], "600 K": [445, 260, 91, null], "900 K": [23, 296, 131, null]}, "seebeck_coefficient_with_scattering_by_density_of_states_microvolt_per_K": {"300 K": [354, 158, 17, null], "600 K": [385, 223, 49, null], "900 K": [-244, 223, 81, null]}, "seebeck_coefficient_by_axis_microvolt_per_K": {"a": {"300 K": [380, 186, 45, null], "600 K": [445, 260, 91, null], "900 K": [23, 296, 131, null]}, "c": {"300 K": [null, null, null, null], "600 K": [null, null, null, null], "900 K": [null, null, null, null]}}, "conductivity_over_relaxation_time_1e18_per_ohm_m_s": {"300 K": [0.048, 0.45, 2.7, null], "600 K": [0.036, 0.34, 2.4, null], "900 K": [0.066, 0.27, 2.1, null]}, "conductivity_over_relaxation_time_by_axis_1e18_per_ohm_m_s": {"a": {"300 K": [0.072, 0.67, 4.0, null], "600 K": [0.054, 0.51, 3.6, null], "900 K": [0.099, 0.41, 3.2, null]}, "c": {"300 K": [null, null, null, null], "600 K": [null, null, null, null], "900 K": [null, null, null, null]}}, "undoped_seebeck_coefficient_microvolt_per_K": {"300 K": -568, "600 K": -335, "900 K": -246}, "undoped_seebeck_coefficient_with_scattering_by_density_of_states_microvolt_per_K": {"300 K": -905, "600 K": -502, "900 K": -347}, "undoped_seebeck_coefficient_by_axis_microvolt_per_K": {"a": {"300 K": -568, "600 K": -336, "900 K": -246}, "c": {"300 K": null, "600 K": null, "900 K": null}}, "undoped_conductivity_over_relaxation_time_1e18_per_ohm_m_s": {"300 K": 1.1e-05, "600 K": 0.0079, "900 K": 0.081}, "undoped_conductivity_over_relaxation_time_by_axis_1e18_per_ohm_m_s": {"a": {"300 K": 1.7e-05, "600 K": 0.012, "900 K": 0.12}, "c": {"300 K": null, "600 K": null, "900 K": null}}, "undoped_carriers_of_each_sign_per_cm3": {"300 K": 56000000000000.0, "600 K": 4.8e+16, "900 K": 6.1e+17}, "fermi_level_below_the_valence_band_top_eV": {"300 K": [-0.06, 0.01, 0.14, null], "600 K": [-0.18, -0.05, 0.12, null], "900 K": [-0.29, -0.13, 0.1, null]}, "conductivity_mass_in_electron_masses": {"300 K": [0.58, 0.63, 1.1, null], "600 K": [0.8, 0.83, 1.2, null], "900 K": [1.0, 1.0, 1.3, null]}, "seebeck_mass_in_electron_masses": {"300 K": [0.41, 0.39, 0.33, null], "600 K": [0.37, 0.37, 0.35, null], "900 K": [0.37, 0.37, 0.36, null]}, "highest_power_factor_over_relaxation_time_1e10_W_per_m_K2_s": {"300 K": 1.6, "600 K": 2.7, "900 K": 3.9}, "doping_at_that_power_factor_per_cm3": {"300 K": 1e+19, "600 K": 3e+19, "900 K": 6e+19}, "seebeck_coefficient_at_that_power_factor_microvolt_per_K": {"300 K": 176, "600 K": 174, "900 K": 171}, "gap_of_these_bands_eV": 0.61}, "structure": {"cell": {"a": 4.259, "c": 27.577}, "sites": [["Sr", "1a", 0, 0, 0], ["Sr", "2d", "1/3", "2/3", 0.1258], ["Sr", "2d", "1/3", "2/3", 0.7483], ["Bi", "2c", 0, 0, 0.3782], ["Te", "2d", "1/3", "2/3", 0.5577], ["S", "2c", 0, 0, 0.1887], ["S", "2d", "1/3", "2/3", 0.3132], ["S", "2d", "1/3", "2/3", 0.9371]], "relaxed_in": "r²SCAN+rVV10", "starting_structure": "a calculated one, made by putting other elements into a structure from the Materials Project or the Crystallography Open Database and relaxing it with the learned potential PET-OMat"}, "ground_state": {"method": "r²SCAN+rVV10", "program": "dft", "energy_above_hull_meV_per_atom": 9, "magnetic_order": "none"}, "notes_on_the_results": {"notes": ["The bands are r²SCAN's, corrected by a fit to HSE06's own levels at 23 k-points. Near the edges the fit misses a point that is left out of it by about 1 meV, on average.", "The bands have a gap of 0.61 eV, against a gap of 0.48 eV in r²SCAN with spin–orbit coupling. HSE06 was made self-consistent on a thin k-mesh, which can widen a narrow gap by about 0.05 eV.", "The sums count the calculated bands' states within 1.2 eV of the band edges, with BoltzTraP2's limit on the Fermi function's argument (fd._FD_XMAX) set to 60. For the second set, our script finds the mean squared velocity at each energy in bins of 0.005 meV, on up to eight randomly shifted k-meshes.", "BoltzTraP2 interpolated the bands from 150 k-points that symmetry leaves distinct, and misses further points near the edges by about 3 meV. The crystal's lattice planes lie up to 27.6 Å apart, so each k-point near a band edge was put on a line of 16 across the zone, at right angles to those planes. As a check, the sums were repeated with lines of half as many, and with a Fourier series that is smoother from one line to the next, each time with other random shifts. That changes the given tables of Seebeck coefficients and conductivities by 4% or less, with a coefficient's size taken as at least 86 μV/K and at most 500. Any that it changes by over 5%, or doesn't give, is null, as is an axis's coefficient wherever its conductivity is. So is any mass or power factor that rests on one, or itself changes by over 10%, or whose best doping isn't settled. The values along an axis are null wherever it conducts under 2% as well as the best, since the fit's errors of a few meV can exceed the bands' own dispersion along it.", "The undoped crystal's own electrons and holes change the coefficient by 10 μV/K or more up to 10¹⁸ per cm³ at 600 K and up to 10¹⁹ at 900 K, and the second set's often at heavier doping and lower temperature too. Those values hang on the gap, and on giving electrons and holes the same relaxation time.", "The undoped values hang on the gap, and the coefficient above all on the assumption that electrons and holes have the same relaxation time. At 300 and 600 K they hold only for a perfect crystal, since a real one's defects can outnumber so few carriers.", "A Seebeck coefficient is also null where the Fermi level would lie over 0.5 eV beyond the gap, which wasn't calculated.", "The values without an axis are for grains of all orientations side by side. It can conduct under 5% as well along c as it does at best, so the coefficient there is of little use, and a few carriers of the other sign can set it."]}, "run_times": {"this_property": ["r²SCAN single point, 2 runs (15 atoms): 8 s (27 k-points) and 19 s (144 k-points) on 4 vCPUs (AMD EPYC).", "r²SCAN single point with band energies, 2 runs (15 atoms, 27 k-points): 11 s (bands at 6 k-points) and 18 s (bands at 26 k-points) on 4 vCPUs (AMD EPYC).", "r²SCAN+SOC single point with band energies, 4 runs (15 atoms, 27 k-points): from 6 s (bands at 4 k-points) to 28 s (bands at 27 k-points) on 16 vCPUs, summing to 61 s.", "Gaussian-process model of a hybrid's correction to the bands, 3 runs: 1 s each on 4 vCPUs (AMD EPYC), summing to 3 s.", "HSE06+SOC single point with band energies, 3 runs (15 atoms, 16 k-points, light settings): from 37 s (bands at 1 k-point) to 2.2 min (bands at 9 k-points) on 32 vCPUs (Intel Xeon), summing to 4.6 min.", "r²SCAN+SOC single point with band energies, 2 runs (15 atoms, 27 k-points): 60 s (bands at 64 k-points) and 67 s (bands at 65 k-points) on 16 vCPUs (Intel Xeon).", "BoltzTraP2, band interpolation and Boltzmann transport, 3 runs (15 atoms, 5 bands): from 5 s (82 irreducible k-points) to 23 s (150 irreducible k-points) on 4 vCPUs (AMD EPYC), summing to 49 s.", "Together these used 3.4 vCPU-hours."]}}